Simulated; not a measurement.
{"formula": "Mo2CoIr5", "space_group": "Amm2", "property": "magnetocrystalline anisotropy and orbital moments", "method": {"name": "r²SCAN with spin–orbit coupling, in the projected form, by second variation, summed by tetrahedra", "program": "dft", "known_error": "On 20 ferromagnetic metals in our tests, given their measured structures and orders, it had the measured easy direction for 16 and the anisotropy constant within a factor of two for 10, but another order can reverse its sign. r²SCAN has no unique form for spins that can tilt. On 60 random magnets with small cells, in the DFT code but with smearing, older PAW data and coarser k-meshes, the spin–orbit part in its multicollinear form, which we trust less, differed from the projected form's by a median of 21%, and had the other sign for 6. In the projected form, second variation came within 10% of self-consistent runs for 56 of the 58 of those that had both."}, "notes": ["With so heavy an element, second variation can be a third off a self-consistent result.", "The anisotropy is for 0 K, and includes the dipolar energy. We haven't tested the orbital moments against measurements.", "An element's sites are numbered as they come in the structure.", "The remaining notes are on the crystal's structure and ground state.", "r²SCAN puts the magnetic metals Cr, Fe and Co too low in energy beside many of their compounds, so one that has been made can seem unstable, most of all where that element is among its competing phases.", "r²SCAN can give a metal moments that are too large, or that the real one lacks, and can choose the wrong order."], "structure": {"cell": {"a": 4.353, "b": 5.462, "c": 9.451}, "sites": [["Mo", "2a", 0, 0, 0], ["Mo", "2b", 0.5, 0, 0.3374], ["Co", "2a", 0, 0, 0.5005], ["Ir", "2b", 0.5, 0, 0.831], ["Ir", "4d", 0, 0.2484, 0.752], ["Ir", "4e", 0.5, 0.2462, 0.5794]], "relaxed_in": "r²SCAN", "starting_structure": "a calculated one from the Open Quantum Materials Database"}, "values": {"anisotropy_constant_MJ_per_m3": 0.32, "anisotropy_energy_meV_per_magnetic_atom": 0.22, "easy_axis": "b", "hard_axis": "c", "direction_is_clear_of_the_k_point_error": true, "orbital_moments_μB": {"spins along b": {"Mo1": 0.01, "Mo2": 0.001, "Co": 0.051, "Ir1": 0.001, "Ir2": 0.013, "Ir3": 0.003}, "spins along a": {"Mo1": -0.006, "Mo2": -0.003, "Co": 0.06, "Ir1": 0.006, "Ir2": 0.008, "Ir3": 0.002}}}, "ground_state": {"method": "r²SCAN", "program": "dft", "energy_above_hull_meV_per_atom": 21, "magnetic_order": "antiferromagnetic"}, "notes_on_the_results": {"notes": ["In the calculated order, spins are parallel out to 4.35 Å, and opposed in 2/3 of the Co–Co pairs at 5.46 Å and in 2/3 at 6.98 Å. The real crystal's pattern can be another.", "Spin–orbit coupling is added to the collinear state by second variation. In r²SCAN the spin moments within atomic spheres are Co ±1.72, Ir1 ±0.06, Ir2 ±0.04, Ir3 ±0.06 μB.", "The easiest direction is b. Spins along a cost 0.224 meV per magnetic atom more, and along c, the hardest, 1.011. The barrier between the first two is K = 0.320 MJ/m³, to within about 0.135 from the k-points and how they are summed.", "In meV per magnetic atom, the energy along a less that along b is made of +0.42 from spin–orbit coupling in second variation with smearing, −0.19 from removing the smearing and +0.00 from the dipolar fields between the atoms (without a sample's shape). Half the change in each element's spin–orbit energy is Mo +0.05, Co −0.09, Ir +0.49. That splits what two elements cause together equally between them, and would add up to the first part if second order were exact.", "Orbital moments are means over a site's atoms, projected on orthogonalised (Löwdin) atomic orbitals, in second variation, and positive where parallel to the atom's spin.", "The dipolar part is summed over the spin density of the run without spin–orbit coupling. It leaves out each atom's field on itself, taking an atom to be all the points that lie nearest to it.", "In its projected form, r²SCAN sees the spin density only along the direction that is being tested, so a tilt of the spins away from that direction has no exchange field.", "The finest k-mesh has 5,832 points. The directions' energies are summed on it by tetrahedra, which have no smearing but converge more slowly with the k-mesh. The density, the spin and orbital moments and the elements' shares have a Gaussian smearing of 0.1 eV. The PAW data and the cutoff, of 627 eV, are the defaults of the DFT code."]}, "run_times": {"this_property": ["r²SCAN single point (16 atoms, 216 k-points, spin-polarised): 32 s on 8 vCPUs (Intel Xeon).", "NumPy and SciPy, dipolar sum over the spin density: 4 s on 8 vCPUs (Intel Xeon).", "r²SCAN single point with force-theorem magnetic anisotropy, continued from the converged state, 2 runs (16 atoms, 216 k-points, spin-polarised): 13 min (1,728-point k-mesh for the non-self-consistent bands) and 30 min (5,832-point k-mesh for the non-self-consistent bands) on 8 vCPUs (Intel Xeon).", "Together these used 5.8 vCPU-hours."]}}